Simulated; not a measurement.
{"formula": "Mo3Al8", "space_group": "C2/m", "property": "Raman spectrum", "method": {"name": "harmonic modes at Γ, from force constants by perturbation theory in r²SCAN", "program": "The DFT code, with our own scripts for the modes and their symmetries", "known_error": "In our tests on 8 metals, half of 23 measured Raman lines were met within 2.1%, but three were 13 to 15% off."}, "notes": ["The lines' areas aren't calculated.", "The k-points can move a metal's low modes far: in our tests a denser mesh raised one by half in one metal, and made a large imaginary one real in another."], "caution": "Some of these results are doubtful; see the notes after them.", "values": {"lines_allowed_by_symmetry": 15, "strongest_line_cm-1": null, "strongest_line_percent_of_area": null, "strongest_line_efficiency_1e-9_per_cm_per_sr": null, "total_efficiency_1e-9_per_cm_per_sr": null, "lines": [{"frequency_cm-1": 136, "symmetry": "Ag", "kinetic_energy_and_motion": "Mo 51%, Al 49%"}, {"frequency_cm-1": 154, "symmetry": "Bg", "kinetic_energy_and_motion": "Mo 69%, Al 31%"}, {"frequency_cm-1": 191, "symmetry": "Ag", "kinetic_energy_and_motion": "Al 63%, Mo 37%"}, {"frequency_cm-1": 206, "symmetry": "Ag", "kinetic_energy_and_motion": "Mo 80%, Al 20%"}, {"frequency_cm-1": 253, "symmetry": "Bg", "kinetic_energy_and_motion": "Al 86%"}, {"frequency_cm-1": 271, "symmetry": "Ag", "kinetic_energy_and_motion": "Al 97%"}, {"frequency_cm-1": 287, "symmetry": "Ag", "kinetic_energy_and_motion": "Al 96%"}, {"frequency_cm-1": 310, "symmetry": "Ag", "kinetic_energy_and_motion": "Al 98%"}, {"frequency_cm-1": 317, "symmetry": "Bg", "kinetic_energy_and_motion": "Al 89%"}, {"frequency_cm-1": 343, "symmetry": "Ag", "kinetic_energy_and_motion": "Al 90%"}, {"frequency_cm-1": 366, "symmetry": "Bg", "kinetic_energy_and_motion": "Al 95%"}, {"frequency_cm-1": 377, "symmetry": "Bg", "kinetic_energy_and_motion": "Al 100%"}, {"frequency_cm-1": 385, "symmetry": "Ag", "kinetic_energy_and_motion": "Al 98%"}, {"frequency_cm-1": 404, "symmetry": "Ag", "kinetic_energy_and_motion": "Al 99%"}, {"frequency_cm-1": 421, "symmetry": "Ag", "kinetic_energy_and_motion": "Al 90%"}], "optical_modes_by_where_symmetry_allows_them": {"Raman": "10Ag + 5Bg", "infrared": "5Au + 10Bu"}}, "structure": {"cell": {"a": 9.175, "b": 3.632, "c": 10.026, "beta": 100.91}, "sites": [["Mo", "2a", 0, 0, 0], ["Mo", "4i", 0.0947, 0, 0.6595], ["Al", "4i", 0.1865, 0, 0.2777], ["Al", "4i", 0.2724, 0, 0.9098], ["Al", "4i", 0.3681, 0, 0.5417], ["Al", "4i", 0.4603, 0, 0.1795]], "relaxed_in": "r²SCAN", "starting_structure": "a calculated one from the Materials Project"}, "ground_state": {"method": "r²SCAN", "program": "dft", "energy_above_hull_meV_per_atom": 0, "magnetic_order": "none"}, "notes_on_the_results": {"notes": ["In r²SCAN the crystal has no gap, so any laser would be in resonance.", "A separate calculation of its harmonic spectrum, by frozen waves, found no imaginary mode at its own wavevectors.", "The remaining notes are on the crystal's structure and ground state.", "The ground state's bands, in r²SCAN, touch or overlap only slightly, and that functional can close a real gap."]}, "run_times": {"this_property": ["r²SCAN DFPT Γ-point phonons with their ground state (11 atoms, 540 k-points): 6.2 min on 16 vCPUs (AMD EPYC)."]}}